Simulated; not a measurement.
{"formula": "LiSrSbS3", "space_group": "P2_1/c", "property": "electric field gradients and quadrupole couplings", "method": {"name": "r²SCAN", "program": "dft", "known_error": "In our tests on 74 crystals, 83 quadrupole couplings of various elements lay typically 10% from the measured ones, and within 25% four times in five, though small ones can be far off."}, "notes": ["The gradients are for atoms at rest. Vzz is the tensor's principal value of largest size. A coupling is the size of eQVzz/h, for the isotope's tabulated quadrupole moment Q (Stone, IAEA, INDC(NDS)-0833, 2021). A site's number counts its element's sites in the structure's order.", "Spin–orbit coupling is left out, which can move the gradients at and beside Sb. In our tests it moved some heavy elements' by next to nothing, and Bi's in Bi₂Se₃ by over half.", "The remaining notes are on the crystal's structure and ground state.", "The gap in r²SCAN is typically 20 to 30% too narrow, by our tests."], "caution": "Some of these results are doubtful; see the notes after them.", "values": {"sites": {"Li": {"Vzz_1e21_V_per_m2": -0.079, "asymmetry": 0.83, "isotope": "7Li", "quadrupole_coupling_size_MHz": 0.076, "highest_NQR_line_MHz": 0.042}, "Sr": {"Vzz_1e21_V_per_m2": -3.23, "asymmetry": 0.59, "isotope": "87Sr", "quadrupole_coupling_size_MHz": 23.8, "highest_NQR_line_MHz": 3.85}, "Sb": {"Vzz_1e21_V_per_m2": -23.8, "asymmetry": 0.34, "Vzz_axis": "at 51° to its shortest bond (to S)", "isotope": "121Sb", "quadrupole_coupling_size_MHz": 312, "highest_NQR_line_MHz": 91.6}, "S1": {"Vzz_1e21_V_per_m2": 14.0, "asymmetry": 0.05, "isotope": "33S", "quadrupole_coupling_size_MHz": 23.5, "highest_NQR_line_MHz": 11.8}, "S2": {"Vzz_1e21_V_per_m2": 12.0, "asymmetry": 0.07, "isotope": "33S", "quadrupole_coupling_size_MHz": 20.2, "highest_NQR_line_MHz": 10.1}, "S3": {"Vzz_1e21_V_per_m2": 13.6, "asymmetry": 0.03, "isotope": "33S", "quadrupole_coupling_size_MHz": 22.8, "highest_NQR_line_MHz": 11.4}}}, "structure": {"cell": {"a": 5.999, "b": 12.4, "c": 7.974, "beta": 90.68}, "sites": [["Li", "4e", 0.2605, 0.2297, 0.1444], ["Sr", "4e", 0.2554, 0.5758, 0.1523], ["Sb", "4e", 0.2311, 0.5929, 0.6505], ["S", "4e", 0.1694, 0.1228, 0.8617], ["S", "4e", 0.2409, 0.0658, 0.3442], ["S", "4e", 0.3194, 0.7292, 0.8663]], "relaxed_in": "r²SCAN", "starting_structure": "a measured one from the Crystallography Open Database"}, "ground_state": {"method": "r²SCAN", "program": "dft", "energy_above_hull_meV_per_atom": 1, "magnetic_order": "none"}, "notes_on_the_results": {"notes": ["By Löwdin's projections, Sb's p orbital along the axis of Vzz holds 0.99 electrons, and the two across it 0.74 each on average. These counts move charge from anions to cations, so they compare only between sites with like neighbours, and to about 0.03 electron. In our tests such counts followed large changes of a gradient, but not always those of about 10%.", "Where the asymmetry is near 1, Vzz's sign and axis say little."]}, "run_times": {"this_property": ["r²SCAN single point with electric field gradients (24 atoms, 84 k-points): 15 s on 16 vCPUs (AMD EPYC).", "r²SCAN single point (24 atoms, 84 k-points): 17 s on 16 vCPUs (AMD EPYC).", "Together these used 8.5 vCPU-minutes."]}}